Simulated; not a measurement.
{"formula": "YAuGeTe3", "space_group": "Cmcm", "property": "optical response and colour of a metal", "method": {"name": "r²SCAN+rVV10", "program": "dft", "known_error": "In our tests on 21 metals, its reflectance near 633 nm missed the measured one by 4 percentage points in the median, but by 19 to 28 in copper, TiN and AuAl₂, and in an earlier test by 38 in VN."}, "notes": ["The spectrum is that of independent particles, without local fields or spin–orbit coupling. The free electrons' damping isn't calculated, but taken as 0.1 eV. The transitions between bands are smeared by 0.1 eV, and their lifetimes, which would smooth peaks and dips, are left out.", "A reflectance is a flat surface's at normal incidence, and the colour is that of its mirror reflection in daylight. They and ε are means over polarisations. The film is free-standing and has that mean ε, and the sunlight is AM1.5G. The sphere is far smaller than the wavelength, and a value for a range is a mean over photon energy.", "Local fields would change ε most for light polarised perpendicular to its layers."], "caution": "Some of these results are doubtful; see the notes after them.", "values": {"unscreened_plasma_energy_of_free_electrons_eV": null, "polarisation_of_plasmon_and_onset": "none, as they are those of the mean ε", "lowest_plasmon_eV": null, "interband_onset_eV": 0.64, "reflectance_percent": {"450 nm": 49, "550 nm": 46, "633 nm": 47, "650 nm": 47}, "permittivity_at_633_nm": {"ε1": 20, "ε2": 17}, "interband_ε2": {"0.5 eV": 0.56, "0.75 eV": 1.2, "1 eV": 2.0, "1.25 eV": 4.7, "1.5 eV": 5.8, "2 eV": 17, "3 eV": 22, "5 eV": 7.7}, "colour_CIELAB": {"L*": 74, "a*": 2, "b*": -3, "C*": 4}, "sunlight_absorbed_by_an_opaque_piece_percent": 57, "daylight_through_a_10_nm_film_percent": 23, "width_of_hyperbolic_range_eV": 0.0, "absorption_of_a_small_sphere_in_water_um2_per_um3": {"400 to 700 nm": 7.6, "700 to 1350 nm": 1.4}, "mean_interband_ε2_from_800_to_2500_nm": 2.9}, "structure": {"cell": {"a": 4.121, "b": 14.761, "c": 11.288}, "sites": [["Y", "4a", 0, 0, 0], ["Au", "4c", 0, 0.4636, 0.25], ["Ge", "4c", 0, 0.8247, 0.25], ["Te", "4c", 0, 0.0899, 0.25], ["Te", "8f", 0, 0.3503, 0.0538]], "relaxed_in": "r²SCAN+rVV10", "starting_structure": "a calculated one from the Open Quantum Materials Database"}, "ground_state": {"method": "r²SCAN+rVV10", "program": "dft", "energy_above_hull_meV_per_atom": 124, "magnetic_order": "none"}, "notes_on_the_results": {"notes": ["In this method it is a semimetal, whose few free carriers depend on how the Fermi level is smeared. Their plasma energy comes out about 1.3 eV (1.6 along a, 1.3 along b and 1.0 along c), which is too rough to count as a value, and the plasmon gets none either.", "Up to 8 eV, the mean ε₂ of the transitions between bands has a local peak of 22 at 3.0 eV. It first reaches 1 at 0.64 eV.", "At 633 nm, by axis, ε is 24 + 26i along a, 13 + 12i along b and 23 + 12i along c. Depending on the polarisation, it reflects 54% along a, 41% along b and 47% along c, a contrast of 13 points.", "The absorption of a small sphere of it in water has no strong, clear peak between 0.5 and 5 eV, but rises to 62 μm² per μm³ by 5 eV. The sphere's plasmon needs ε₁ near −3.5 and a small ε₂.", "From 2.92 eV to 6.48 eV, ε₁ is negative for one polarisation and positive for another. But to count as hyperbolic it has to be larger in size than ε₂ in both, and no such range is 0.05 eV wide. Within that stretch it comes nearest at 3.99 eV, where ε is −2.3 + 12i along a, 3.2 + 11i along b and −3.7 + 13i along c."]}, "run_times": {"this_property": ["r²SCAN+rVV10 single point with independent-particle optics (12 atoms, 180 k-points, 90-point k-mesh for the optics, 197 bands, k·p interpolation between the k-points): 38 s on 16 vCPUs (AMD EPYC)."]}}